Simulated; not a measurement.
{"material": "Im-3m Cr(110) on Pm-3m TbZn(110)", "family": "joints between two conductors", "design": {"substrate": "TbZn", "film": "Cr", "fit": 1}, "method": "One abrupt interface between two stoichiometric slabs in vacuum, at 0 K, with the film strained to the substrate. Indices are on the axes of each space group's standard setting. Each crystal was relaxed beforehand in r²SCAN+rVV10 in VASP. The learned potential PET-MAD ranked its faces and endings, and with D3 chose the arrangement, and but for magnetic metals and some other magnets set the film's thinning and inner displacements and each slab's far face, which DFT holds as they are. r²SCAN+rVV10 in our DFT code (PAW, 480 eV, dipole correction) relaxed up to 6 Å on each side of the interface, and the same atoms of each slab alone, for up to three pairs of endings. The values are those of the pair with the highest work of separation less the cost of its two cuts, which is the potential's less what the bare slabs gain in DFT.", "check_against_measurements": {"summary": "The works were compared with published values for 30 pairs. The 6 pairs of solid elements, whose values rest on estimated surface energies, were 0.27 J/m² off (root mean square), but the 24 of a metal on a carbide, nitride or boride, mostly measured as liquid drops and then raised by 28% (the median by which the solid metals' calculated surface energies exceed their liquids' measured surface tensions), were 1.3 J/m² too high on average, and their differences hardly beat predicting none (1.15 against 1.26 J/m²). The work functions of 41 faces, nearly all of elements, were 0.31 eV off, and 0.11 eV too low on average. Works between other compounds, and the distance, are unchecked. About a fifth of the library was added after this comparison: most of its magnets, ordered alloys and semimetals, every crystal of over 24 atoms, and those with Pr, Nd or a noble gas.", "properties": {"work of separation": {"bar": "missed, with an error in a change of 1.18 J/m², against a bar of 0.45 and 1.44 for predicting no change", "least_change_taken_as_resolved": "1.45 J/m²"}, "contact potential": {"bar": "missed, with an error in a change of 0.41 eV, against a bar of 0.30 and 0.82 for predicting no change", "least_change_taken_as_resolved": "0.45 eV"}}}, "known_limit": "Where our DFT code holds a lanthanide's 4f shell in the core, it uses pslibrary's PAW files with an added f projector. That projector was set by agreement with VASP, so a repeat in VASP isn't wholly independent.", "warnings": ["r²SCAN makes chromium's moments several times too large, and its real order is a spin-density wave, so these values needn't be real chromium's.", "The 4f electrons of Tb are held in the core, as for a trivalent atom, by pslibrary's PAW files with an added f projector that was set by agreement with VASP.", "Chromium's calculated lattice constant is 2.3% over the measured one, so the strains aren't real chromium's.", "Nothing tests how far the two crystals would react in time, or whether this interface could be grown. Other faces, endings or oxygen contents can give very different values."], "substrate": {"formula": "TbZn", "space_group": "Pm-3m", "lattice_lengths_A": [3.546, 3.546, 3.546], "face": "(110)", "cells_in_the_ending": 1, "outer_planes_before_relaxing": "TbZn, TbZn at 2.5 Å", "on_the_relaxed_bare_face": "each element's outermost atom lies at a depth of 0.0 Å for Zn and 0.0 Å for Tb", "bare_work_function_eV": 3.74}, "film": {"formula": "Cr", "space_group": "Im-3m", "lattice_lengths_A": [2.951, 2.951, 2.951], "face": "(110)", "cells_in_the_ending": 1, "outer_planes_before_relaxing": "Cr₂, Cr₂ at 2.1 Å", "space_group_note": "The group is that without the spins. The cell was relaxed in a magnetic order of lower symmetry.", "note": "The lattice lengths are the unstrained crystal's, and the bare levels the strained film's.", "bare_work_function_eV": 4.92}, "fit": "3 cells of Cr(110) on 2 of TbZn(110), with [1-11] along [1-10], in 35.6 Å² and 56 atoms; the film is strained by −1.9% and −1.9% in the plane and +2.1% along its normal", "values": {"work_of_separation_J_per_m2": 3.4, "shortest_distance_across_A": 2.58, "contact_potential_eV": 1.18}, "standard_errors": {}, "definitions": {"work_of_separation_J_per_m2": "The energy to part the interface into two relaxed slabs, with the film still strained.", "shortest_distance_across_A": "The shortest distance between an atom of the substrate and one of the film.", "contact_potential_eV": "The film's work function less the substrate's, on the bare faces that join."}, "search": ["the learned potential PET-MAD, with D3's dispersion, relaxed 32 placings, and has a work of separation of 3.43 J/m² for this one", "TbZn ends, before relaxing and in one cell of its face, in TbZn, TbZn at 2.5 Å", "Cr ends, before relaxing and in one cell of its face, in Cr₂, Cr₂ at 2.1 Å", "the potential has no spin, and was given Y in place of Tb and V in place of Cr", "in the search, magnetic Cr kept its bulk's structure throughout"], "other_endings": [], "bonding": "shortest distance across 2.58 Å (Cr–Zn, the film's atom first); contacts within 1.17 times their covalent radii and 0.7 Å of both atoms' shortest: Cr–Zn 14.1 per nm² at 2.58–2.81 Å, Cr–Tb 14.1 per nm² at 2.72–3.30 Å", "magnetism": ["bulk Cr is antiferromagnetic, with 2.7 µB on Cr, which came lowest from 3 collinear starts in VASP's r²SCAN before it was relaxed, by 293 meV for each magnetic atom; longer and non-collinear orders weren't tried, and the real crystal's may differ", "in our DFT code's spheres, which differ from VASP's, its magnetic atoms nearest the interface have 2.6 to 2.7 µB on Cr, against 2.9 µB on Cr at the bare face; inside the slab they have 2.4 µB on Cr", "Cr's cells are counted as magnetic ones, and its slab's moments needn't cancel", "with spins started as in the bulk, the joined cell has −0.3 µB, and its parts 0.0"], "moments_of_the_structures_atoms_bohr_magnetons": [-0.0, -0.0, 0.01, 0.0, 0.0, -0.0, -0.01, 0.01, -0.02, -0.03, -0.0, -0.0, 0.01, 0.0, 0.02, 0.0, 0.0, -0.0, 0.03, -0.01, 2.9, -2.9, 2.44, -2.45, 2.39, -2.39, 2.36, -2.36, 2.37, -2.4, 2.66, -2.74, 2.9, -2.9, 2.44, -2.44, 2.39, -2.39, 2.36, -2.37, 2.31, -2.43, 2.7, -2.61, 2.9, -2.9, 2.45, -2.45, 2.39, -2.39, 2.36, -2.36, 2.28, -2.37, 2.61, -2.73], "structure": {"cell_A": [[0.0, 5.015, 0.0], [-7.092, 0.0, 0.0], [0.0, 0.0, 38.4]], "symbols": "Tb Zn Tb Zn Tb Zn Tb Zn Tb Zn Tb Zn Tb Zn Tb Zn Tb Zn Tb Zn Cr Cr Cr Cr Cr Cr Cr Cr Cr Cr Cr Cr Cr Cr Cr Cr Cr Cr Cr Cr Cr Cr Cr Cr Cr Cr Cr Cr Cr Cr Cr Cr Cr Cr Cr Cr", "substrate_atoms": 20, "positions_from_the_learned_potential_A": [[-3.55, 5.01, 7.6], [-1.78, 2.5, 7.66], [-3.54, 2.5, 10.1], [-1.77, 5.01, 10.04], [-3.55, 0.0, 12.6], [-1.77, 2.51, 12.6], [-3.53, 2.51, 15.1], [-1.74, 0.01, 15.03], [-3.57, 5.01, 17.47], [-1.94, 2.54, 17.75], [-0.0, 5.01, 7.6], [-5.32, 2.5, 7.66], [-7.09, 2.5, 10.1], [-5.32, 5.01, 10.04], [0.0, 0.0, 12.6], [-5.32, 2.51, 12.6], [-7.06, 2.52, 15.18], [-5.33, 0.01, 15.02], [-7.07, 0.01, 17.57], [-5.14, 2.5, 17.84], [-6.98, 1.89, 30.8], [-2.25, 1.05, 30.8], [-1.07, 0.22, 28.67], [-1.07, 2.72, 28.67], [-6.98, 1.89, 26.55], [-2.25, 1.05, 26.55], [-1.07, 0.22, 24.42], [-1.07, 2.72, 24.42], [-6.98, 1.89, 22.29], [-2.25, 1.05, 22.29], [-1.07, 0.22, 20.16], [-1.07, 2.72, 20.16], [-2.25, 3.56, 30.8], [-4.61, 2.72, 30.8], [-3.43, 1.89, 28.67], [-3.43, 4.39, 28.67], [-2.25, 3.56, 26.55], [-4.61, 2.72, 26.55], [-3.43, 1.89, 24.42], [-3.43, 4.39, 24.42], [-2.25, 3.56, 22.29], [-4.61, 2.72, 22.29], [-3.43, 1.89, 20.16], [-3.43, 4.39, 20.16], [-4.61, 0.22, 30.8], [-6.98, 4.39, 30.8], [-5.79, 3.56, 28.67], [-5.79, 1.05, 28.67], [-4.61, 0.22, 26.55], [-6.98, 4.39, 26.55], [-5.79, 3.56, 24.42], [-5.79, 1.05, 24.42], [-4.61, 0.22, 22.29], [-6.98, 4.39, 22.29], [-5.79, 3.56, 20.16], [-5.79, 1.05, 20.16]], "relaxed_positions_A": [[-3.55, 5.01, 7.6], [-1.78, 2.5, 7.66], [-3.54, 2.5, 10.1], [-1.77, 5.01, 10.04], [-3.55, 0.0, 12.6], [-1.77, 2.51, 12.6], [-3.54, 2.46, 15.13], [-1.75, -0.03, 15.07], [-3.56, 4.88, 17.54], [-1.94, 2.33, 17.72], [-0.0, 5.01, 7.6], [-5.32, 2.5, 7.66], [-7.09, 2.5, 10.1], [-5.32, 5.01, 10.04], [0.0, 0.0, 12.6], [-5.32, 2.51, 12.6], [-7.08, 2.47, 15.16], [-5.33, -0.04, 15.04], [-7.1, -0.11, 17.6], [-5.18, 2.42, 17.81], [-7.07, 2.05, 30.67], [-2.35, 1.22, 30.67], [-1.16, 0.38, 28.54], [-1.16, 2.89, 28.54], [-7.07, 2.05, 26.41], [-2.35, 1.22, 26.41], [-1.16, 0.38, 24.31], [-1.16, 2.89, 24.31], [-7.07, 2.06, 22.21], [-2.35, 1.23, 22.21], [-1.22, 0.42, 20.11], [-1.14, 2.94, 20.09], [-2.35, 3.72, 30.67], [-4.71, 2.89, 30.67], [-3.53, 2.05, 28.54], [-3.53, 4.56, 28.54], [-2.35, 3.72, 26.41], [-4.71, 2.89, 26.41], [-3.53, 2.05, 24.32], [-3.53, 4.56, 24.32], [-2.34, 3.72, 22.22], [-4.72, 2.88, 22.21], [-3.54, 2.06, 20.01], [-3.54, 4.55, 20.24], [-4.71, 0.38, 30.67], [-7.07, 4.56, 30.67], [-5.89, 3.72, 28.54], [-5.89, 1.22, 28.54], [-4.71, 0.38, 26.41], [-7.07, 4.56, 26.41], [-5.89, 3.73, 24.31], [-5.89, 1.22, 24.32], [-4.72, 0.39, 22.22], [-7.07, 4.57, 22.2], [-5.87, 3.73, 20.09], [-5.89, 1.2, 20.09]], "largest_force_eV_per_A": 0.042}, "run_times": ["structure search with the learned potential PET-MAD and D3 (56 atoms): 88 s on 16 vCPUs (AMD EPYC).", "r²SCAN+rVV10 relaxation of a slab in our DFT code, 2 runs (56 atoms): 1,726 to 4,146 s each on 16 vCPUs (AMD EPYC, Intel Xeon).", "r²SCAN+rVV10 single point of a slab in our DFT code (56 atoms): 2,487 s on 16 vCPUs (Intel Xeon).", "r²SCAN+rVV10 relaxation of a slab in our DFT code, 2 runs (20 to 36 atoms): 19 to 83 s each on 16 vCPUs (AMD EPYC, Intel Xeon).", "r²SCAN+rVV10 single point of a slab in our DFT code, 2 runs (20 to 36 atoms): 32 to 102 s each on 16 vCPUs (AMD EPYC, Intel Xeon)."]}